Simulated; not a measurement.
{"formula": "V3AsTe3", "space_group": "P6_3/m", "property": "refractive index and optical absorption", "method": {"name": "r²SCAN by independent particles, moved to HSE06's gap, without excitons, local fields, phonons or spin–orbit coupling", "program": "dft", "known_error": "We have no test on magnets, and in our tests on 54 other crystals with direct gaps over 1.2 eV, it missed the refractive index measured below the gap by 3% on average."}, "notes": ["In a magnet one shift for all transitions is crude, and those within an ion's own shell, which colour many such crystals, are missing. If p, d or f levels of Te form a band edge, spin–orbit coupling mixes them, which can brighten a weak or forbidden transition, though not one that parity forbids.", "Spin–orbit coupling, which is left out, may change the gap and this spectrum.", "HSE06 can open a false gap in a magnetic chalcogenide, pnictide or intermetallic compound of V, Cr, Fe, Co or Ni that is really a metal, or make a real gap far too wide: in one of our tests three times the measured one.", "The onsets share the error of HSE06's gap. In our tests on 44 magnetic insulators of 3d metals, HSE06 missed the measured gap, mostly an edge of absorption, by 0.7 eV on average, and was usually too wide.", "The remaining notes are on the crystal's structure and ground state.", "r²SCAN can choose the wrong magnetic order, or give one to a crystal that really has none."], "caution": "The crystal's structure or ground state is in some doubt; see the notes after the results.", "values": {"refractive_index_at_long_wavelengths": 6.01, "electronic_permittivity": 36.1, "refractive_index_at_589_nm": 3.17, "refractive_index_at_589_nm_by_polarisation": {"across c": 2.96, "along c": 3.55}, "birefringence_at_long_wavelengths": 0.956, "birefringence_at_589_nm": 0.595, "abbe_number": null, "onset_of_direct_absorption_at_1_per_μm_eV": 0.27, "onset_above_band_gap_eV": 0.11, "onset_of_direct_absorption_at_10_per_μm_eV": 0.52, "direct_absorption_at_589_nm_per_μm": 40, "efficiency_of_an_ideal_solar_cell_0.5_μm_thick_by_direct_absorption_percent": 0.8}, "structure": {"cell": {"a": 10.205, "c": 3.775}, "sites": [["V", "6h", 0.5073, 0.1584, 0.25], ["As", "2c", "1/3", "2/3", 0.25], ["Te", "6h", 0.3436, 0.3097, 0.25]], "relaxed_in": "r²SCAN", "starting_structure": "a calculated one, made by putting other elements into a structure from the Materials Project or the Crystallography Open Database and relaxing it with the learned potential PET-OMat"}, "ground_state": {"method": "r²SCAN", "program": "dft", "energy_above_hull_meV_per_atom": 38, "magnetic_order": "antiferromagnetic"}, "notes_on_the_results": {"notes": ["Every transition is moved down by 0.17 eV, which makes the least direct gap 0.27 eV, as in HSE06. The band gap in HSE06 is 0.16 eV, and without phonons nothing is absorbed between the two.", "The transition across r²SCAN's least direct gap, at M, is weak: its Kane energy 2|p|²/m is 0.31 eV, as a mean over polarisations (0.00 across c and 0.94 along c). The first transition at that point whose mean Kane energy is 1 eV or more lies 1.99 eV higher.", "The polarisations' onsets lie close together: their spread, from where one reaches 1 per μm to where all do, is 0.01 eV.", "Up to 7 eV, the mean ε₂, smoothed, has peaks of 27 at 0.7 eV, 22 at 1.3 eV and 12 at 2.3 eV.", "Light of 589 nm lies above the direct gap, so the index there is the real part of a complex one, which we haven't tested and which can change fast with the wavelength. The mean index doesn't rise from 656 nm to 486, where it is 3.21 and 3.02, so it has no Abbe number.", "Sunlight (AM1.5G) offers 69.0 mA/cm² above the band gap of 0.16 eV, of which a film 500 nm thick on a mirror, with no reflection at its front, absorbs 69.0 by direct transitions. With only the radiative loss of a perfect absorber with that gap, a film's efficiency would be 0.8%.", "The remaining notes are on the crystal's structure and ground state.", "Without a U, the gap in r²SCAN of a compound with moments on an open d shell can be several times too narrow."]}, "run_times": {"this_property": ["HSE06 single point with band energies (14 atoms, 24 k-points, bands at 3 k-points, spin-polarised): 2.4 min on 16 vCPUs (AMD EPYC).", "PBEsol+U single point, 5 runs (14 atoms, 16 k-points, spin-polarised): 26 to 32 s each on 4 vCPUs (AMD EPYC), summing to 2.5 min.", "PBEsol+U search for the lowest filling of the orbitals (14 atoms, 16 k-points, spin-polarised, light settings): 5.8 min on 4 vCPUs (AMD EPYC).", "PBEsol+U single point (14 atoms, 16 k-points, spin-polarised): 47 s on 4 vCPUs (AMD EPYC).", "HSE06 single point with band energies (14 atoms, 24 k-points, bands at 3 k-points, spin-polarised): 25 min on 16 vCPUs (AMD EPYC).", "r²SCAN single point with independent-particle optics, 2 runs (14 atoms, 350 k-points, spin-polarised): 1.8 min (1 k-point for the optics, 48 empty bands) and 22 min (93 empty bands) on 16 vCPUs (AMD EPYC).", "Together these used 14 vCPU-hours."]}}